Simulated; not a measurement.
{"formula": "B2CS", "space_group": "I-42d", "property": "shifts of the vibrations at Γ with pressure", "method": {"name": "harmonic modes at Γ, from force constants by perturbation theory in r²SCAN, in cells with 2% less and more volume, with the shape and atoms relaxed", "program": "The DFT code, with our own scripts for the modes and their slopes", "known_error": "In our tests on 14 insulators without moments, half of 62 measured slopes, all under 10 cm⁻¹ per GPa, were met within 0.4, and nine in ten within 1.1."}, "notes": ["A Grüneisen parameter is −d ln ν/d ln V, and a slope is that times the frequency over the bulk modulus, both at zero pressure and 0 K.", "Polar modes are taken at their transverse frequencies.", "In our tests, two codes' Grüneisen parameters differed by up to 0.15 for lines above 170 cm⁻¹, and mostly by up to 0.4 for those from 90 to 150, and none under 90 was compared.", "The remaining notes are on the crystal's structure and ground state.", "The gap in r²SCAN is typically 20 to 30% too narrow, by our tests."], "values": {"highest_mode_slope_cm-1_per_GPa": 5.2, "highest_mode_gruneisen_parameter": 1.14, "least_gruneisen_parameter_of_modes_from_50_cm-1": 0.55, "modes": [{"frequency_cm-1": 404, "symmetry": "E", "allowed_in": "Raman and infrared", "gruneisen_parameter": 0.55, "slope_cm-1_per_GPa": 1.0, "kinetic_energy_and_motion": "S 87%"}, {"frequency_cm-1": 470, "symmetry": "B1", "allowed_in": "Raman", "gruneisen_parameter": 0.79, "slope_cm-1_per_GPa": 1.7, "kinetic_energy_and_motion": "S 93%"}, {"frequency_cm-1": 518, "symmetry": "B2", "allowed_in": "Raman and infrared", "gruneisen_parameter": 0.73, "slope_cm-1_per_GPa": 1.7, "kinetic_energy_and_motion": "S 47%, C 30%, B 23%"}, {"frequency_cm-1": 549, "symmetry": "E", "allowed_in": "Raman and infrared", "gruneisen_parameter": 1.1, "slope_cm-1_per_GPa": 2.8, "kinetic_energy_and_motion": "B 48%, S 34%, C 19%"}, {"frequency_cm-1": 609, "symmetry": "E", "allowed_in": "Raman and infrared", "gruneisen_parameter": 1.93, "slope_cm-1_per_GPa": 5.3, "kinetic_energy_and_motion": "B 71%, S 25%"}, {"frequency_cm-1": 651, "symmetry": "E", "allowed_in": "Raman and infrared", "gruneisen_parameter": 0.68, "slope_cm-1_per_GPa": 2.0, "kinetic_energy_and_motion": "B 69%, C 26%"}, {"frequency_cm-1": 690, "symmetry": "A1", "allowed_in": "Raman", "gruneisen_parameter": 1.06, "slope_cm-1_per_GPa": 3.3, "kinetic_energy_and_motion": "B 100%"}, {"frequency_cm-1": 719, "symmetry": "B1", "allowed_in": "Raman", "gruneisen_parameter": 1.35, "slope_cm-1_per_GPa": 4.4, "kinetic_energy_and_motion": "B 93%"}, {"frequency_cm-1": 729, "symmetry": "A2", "allowed_in": "neither Raman nor infrared", "gruneisen_parameter": 0.94, "slope_cm-1_per_GPa": 3.1, "kinetic_energy_and_motion": "B 100%"}, {"frequency_cm-1": 740, "symmetry": "B2", "allowed_in": "Raman and infrared", "gruneisen_parameter": 1.24, "slope_cm-1_per_GPa": 4.2, "kinetic_energy_and_motion": "B 95%"}, {"frequency_cm-1": 810, "symmetry": "E", "allowed_in": "Raman and infrared", "gruneisen_parameter": 1.34, "slope_cm-1_per_GPa": 5.0, "kinetic_energy_and_motion": "C 72%, B 28%; stretches B–C"}, {"frequency_cm-1": 864, "symmetry": "B1", "allowed_in": "Raman", "gruneisen_parameter": 1.12, "slope_cm-1_per_GPa": 4.4, "kinetic_energy_and_motion": "C 94%; stretches B–C"}, {"frequency_cm-1": 930, "symmetry": "A2", "allowed_in": "neither Raman nor infrared", "gruneisen_parameter": 0.87, "slope_cm-1_per_GPa": 3.7, "kinetic_energy_and_motion": "B 100%; stretches B–C"}, {"frequency_cm-1": 967, "symmetry": "E", "allowed_in": "Raman and infrared", "gruneisen_parameter": 1.14, "slope_cm-1_per_GPa": 5.0, "kinetic_energy_and_motion": "C 59%, B 41%; stretches B–C"}, {"frequency_cm-1": 1012, "symmetry": "B2", "allowed_in": "Raman and infrared", "gruneisen_parameter": 1.14, "slope_cm-1_per_GPa": 5.2, "kinetic_energy_and_motion": "C 50%, B 50%; stretches B–C"}], "bulk_modulus_GPa": 220, "percent_change_of_axes_for_1_percent_of_volume": {"a": 0.35, "c": 0.3}}, "structure": {"cell": {"a": 4.149, "c": 8.201}, "sites": [["B", "8d", 0.1853, 0.25, 0.125], ["C", "4a", 0, 0, 0], ["S", "4b", 0, 0, 0.5]], "relaxed_in": "r²SCAN", "starting_structure": "a calculated one from the Alexandria database"}, "ground_state": {"method": "r²SCAN", "program": "dft", "energy_above_hull_meV_per_atom": 75, "magnetic_order": "none"}, "notes_on_the_results": {"notes": ["A separate calculation of its harmonic spectrum, by frozen waves, found no imaginary mode at its own wavevectors."]}, "run_times": {"this_property": ["r²SCAN relaxation in a fixed cell, 5 runs (8 atoms, 600 k-points): from 7 s (1 step) to 13 s (3 steps) on 4 vCPUs (AMD EPYC), summing to 52 s.", "r²SCAN DFPT Γ-point phonons with their ground state, 3 runs (8 atoms, 200 k-points): 7 to 10 s each on 16 vCPUs (AMD EPYC), summing to 26 s.", "Together these used 10 vCPU-minutes."]}}